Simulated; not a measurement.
{"formula": "Ti5Sn3Si", "space_group": "P6_3/mcm", "property": "electric field gradients and quadrupole couplings", "method": {"name": "r²SCAN", "program": "dft", "known_error": "In our tests on 74 crystals, 83 quadrupole couplings of various elements lay typically 10% from the measured ones, and within 25% four times in five, though small ones can be far off."}, "notes": ["The gradients are for atoms at rest. Vzz is the tensor's principal value of largest size. A coupling is the size of eQVzz/h, for the isotope's tabulated quadrupole moment Q (Stone, IAEA, INDC(NDS)-0833, 2021). A site's number counts its element's sites in the structure's order.", "Spin–orbit coupling is left out, which can move the gradients at and beside Sn. In our tests it moved some heavy elements' by next to nothing, and Bi's in Bi₂Se₃ by over half."], "caution": "Some of these results are doubtful; see the notes after them.", "values": {"sites": {"Ti1": {"Vzz_1e21_V_per_m2": -2.9, "asymmetry": 0.0, "Vzz_axis": "along c (towards a neighbouring Ti)", "isotope": "49Ti", "quadrupole_coupling_size_MHz": 17.3, "highest_NQR_line_MHz": 3.71}, "Ti2": {"Vzz_1e21_V_per_m2": -1.14, "asymmetry": 0.98, "isotope": "49Ti", "quadrupole_coupling_size_MHz": 6.83, "highest_NQR_line_MHz": 1.31}, "Sn": {"Vzz_1e21_V_per_m2": -12.6, "asymmetry": 0.53}, "Si": {"Vzz_1e21_V_per_m2": 3.53, "asymmetry": 0.0}}}, "structure": {"cell": {"a": 8.209, "c": 5.506}, "sites": [["Ti", "4d", "1/3", "2/3", 0], ["Ti", "6g", 0.2579, 0, 0.25], ["Sn", "6g", 0.6056, 0, 0.25], ["Si", "2b", 0, 0, 0]], "relaxed_in": "r²SCAN", "starting_structure": "a guess, made by putting other elements into another crystal's structure, and relaxing or resizing it with learned potentials"}, "ground_state": {"method": "r²SCAN", "program": "dft", "energy_above_hull_meV_per_atom": 0, "magnetic_order": "none"}, "notes_on_the_results": {"notes": ["At Sn and Si, a coarser mesh of k-points may change the gradient by up to a quarter, or by 0.04 × 10²¹ V/m² where it is small.", "Where the asymmetry is near 1, Vzz's sign and axis say little."]}, "run_times": {"this_property": ["r²SCAN single point with electric field gradients (18 atoms, 768 k-points): 17 s on 16 vCPUs (Intel Xeon).", "r²SCAN single point with electric field gradients (18 atoms, 324 k-points): 47 s on 4 vCPUs (Intel Xeon).", "Together these used 7.7 vCPU-minutes."]}}